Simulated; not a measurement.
{"formula": "Mg3Bi2", "space_group": "P-3m1", "property": "the elastic constants, and the bulk, shear and Young's moduli", "method": {"name": "small strains, starting from the crystal as relaxed in BEEF-vdW", "program": "VASP 6.6.1", "run_in": "BEEF-vdW", "as_run": ["VASP strained the relaxed crystal, in BEEF-vdW."], "in_general": "The cell is strained slightly along each independent direction, its atoms are relaxed, and the elastic constants are read from the stresses, in the ground state's own method and magnetic order. The moduli are Hill's means for a dense polycrystal at 0 K. They say how a perfect crystal gives at first, and nothing of when it yields or breaks. Our DFT code, VASP or ABINIT gives the forces and stresses, and our own scripts fit the constants to them. Outside our DFT code they also relax the atoms, and they correct VASP's stress for its cutoff."}, "notes": ["VASP strained the relaxed crystal, in BEEF-vdW."], "structure": {"cell": {"a": 4.748, "c": 7.521}, "sites": [["Mg", "1a", 0, 0, 0], ["Mg", "2d", "1/3", "2/3", 0.3742], ["Bi", "2d", "1/3", "2/3", 0.7794]], "relaxed_in": "BEEF-vdW", "starting_structure": "a calculated one from the Materials Project"}, "values": {"bulk_modulus_in_GPa": 34, "shear_modulus_in_GPa": 15, "Young's_modulus_in_GPa": 39}, "notes_on_the_results": {"notes": ["Elastic constants in GPa (atoms relaxed under strains of about 1%, x along a and y in the plane of a and b): C₁₁ = 58.9, C₁₂ = 27.3, C₁₃ = 17.3, C₃₃ = 64.2, C₄₄ = 11.5, C₁₄ = −3.7.", "A polycrystal, by Hill's mean: bulk modulus 33.9 GPa, shear modulus 14.7 GPa, Young's modulus 38.6 GPa, Poisson's ratio 0.31."]}, "run_times": {"this_calculation": ["The learned potential PET-OMat, finite-difference Hessian to precondition DFT's relaxation, 4 runs (5 atoms): 10 to 12 s each on 4 vCPUs (AMD EPYC), summing to 43 s.", "VASP, BEEF-vdW relaxation in a fixed cell for the elastic constants, 4 runs (5 atoms, 1,764 k-points): from 11 min (3 steps) to 20 min (5 steps) on 16 vCPUs, summing to 59 min.", "Together these used 16 vCPU-hours."]}}